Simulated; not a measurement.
{"formula": "AgCd3Br8", "space_group": "C2/m", "property": "Bader charges", "method": {"name": "r²SCAN+rVV10, with Bader's analysis of the density", "program": "our DFT code", "known_error": "In our tests on over 100 crystals, our DFT code's and VASP's mean charges of an element differed by 0.01 e in the median, and by about 0.3 e at most, in perchlorates, where our DFT code's match a calculation with all the electrons."}, "notes": ["Sites are numbered by element in the order of the structure's list, and are given only where an element's atoms differ by 0.05 e or more.", "A Bader charge is not an oxidation state: in a salt it's usually smaller, and in an alloy it also counts how the atoms share the space.", "Our own script averages the atoms' charges, and gives any maximum of the density on a bond between two like atoms of a non-metal or metalloid to those atoms.", "Electrons between the atoms, as in an electride, count as an atom's unless the density has a maximum there.", "The remaining notes are on the crystal's structure and ground state.", "Without a U, r²SCAN+rVV10 can turn an insulating oxide or halide with moments into a metal.", "r²SCAN+rVV10 can give a metal moments that are too large, or that the real one lacks, and can choose the wrong order."], "caution": "The crystal's structure or ground state is in some doubt; see the notes after the results.", "structure": {"cell": {"a": 13.58, "b": 8.035, "c": 7.833, "beta": 127.47}, "sites": [["Ag", "2a", 0, 0, 0], ["Cd", "2b", 0, 0.5, 0], ["Cd", "4e", 0.25, 0.25, 0], ["Br", "4i", 0.2412, 0, 0.2464], ["Br", "4i", 0.2431, 0, 0.7482], ["Br", "8j", -0.0028, 0.2556, 0.7467]], "relaxed_in": "r²SCAN+rVV10", "starting_structure": "a calculated one from the Alexandria database"}, "values": {"mean_charges_e": {"Ag": 0.67, "Cd": 1.08, "Br": -0.49}, "charges_of_unlike_sites_e": {"Br1": -0.42, "Br2": -0.54, "Br3": -0.5}, "mean_basin_volumes_Å3": {"Ag": 17.7, "Cd": 16.8, "Br": 33.8}}, "ground_state": {"method": "r²SCAN+rVV10", "program": "our DFT code", "energy_above_hull_meV_per_atom": 18, "magnetic_order": "antiferromagnetic", "kind_of_order_is_decided_in_this_method": false}, "notes_on_the_results": {"notes": ["The remaining notes are on the crystal's structure and ground state.", "The magnetic order is undecided, since the lowest states are too close to rank with confidence.", "The ground state's Fermi level lies about 0.3 eV below a gap of about 2.6 eV, with 2 holes between them for every 24 atoms."]}, "run_times": {"this_property": ["Our DFT code, r²SCAN+rVV10 single point with Bader charges (24 atoms, 150 k-points, spin-polarised): 89 s on 16 vCPUs (AMD EPYC)."]}}